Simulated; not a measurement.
{"formula": "Ba2Pt4InSn", "space_group": "P-3m1", "property": "optical response and colour of a metal", "method": {"name": "r²SCAN", "program": "dft", "known_error": "In our tests on 21 metals, its reflectance near 633 nm missed the measured one by 4 percentage points in the median, but by 19 to 28 in copper, TiN and AuAl₂, and in an earlier test by 38 in VN."}, "notes": ["The spectrum is that of independent particles, without local fields or spin–orbit coupling. The free electrons' damping isn't calculated, but taken as 0.1 eV. The transitions between bands are smeared by 0.1 eV, and their lifetimes, which would smooth peaks and dips, are left out.", "A reflectance is a flat surface's at normal incidence, and the colour is that of its mirror reflection in daylight. They and ε are means over polarisations. The film is free-standing and has that mean ε, and the sunlight is AM1.5G. The sphere is far smaller than the wavelength, and a value for a range is a mean over photon energy.", "The lowest plasmon is taken as the first energy at which ε₁ rises through zero with an ε₂ under 2, or under 5 if that zero is sharp. The strongest peak of energy loss can lie far higher. Over 8 eV ε₁ often grazes zero, so the plasmon can be many eV wide, and another zero could have counted. Its energy hasn't been tested against measurement."], "structure": {"cell": {"a": 4.636, "c": 11.149}, "sites": [["Ba", "2d", "1/3", "2/3", 0.2518], ["Pt", "2d", "1/3", "2/3", 0.5453], ["Pt", "2d", "1/3", "2/3", 0.9606], ["In", "1a", 0, 0, 0], ["Sn", "1b", 0, 0, 0.5]], "relaxed_in": "r²SCAN", "starting_structure": "a calculated one from the Open Quantum Materials Database"}, "values": {"unscreened_plasma_energy_of_free_electrons_eV": 4.78, "least_unscreened_plasma_energy_over_polarisations_eV": 1.02, "polarisation_of_plasmon_and_onset": "across c", "lowest_plasmon_eV": 10.64, "interband_onset_eV": null, "reflectance_percent": {"450 nm": 38, "550 nm": 48, "633 nm": 55, "650 nm": 56}, "permittivity_at_633_nm": {"ε1": -3.9, "ε2": 7.4}, "interband_ε2": {"0.5 eV": 68, "0.75 eV": 26, "1 eV": 11, "1.25 eV": 10, "1.5 eV": 11, "2 eV": 7.0, "3 eV": 6.5, "5 eV": 5.1}, "plasmonic_quality_−ε1/ε2_at_633_nm": 0.52, "colour_CIELAB": {"L*": 75, "a*": 1, "b*": 11, "C*": 11}, "sunlight_absorbed_by_an_opaque_piece_percent": 41, "daylight_through_a_10_nm_film_percent": 50, "width_of_hyperbolic_range_eV": 0.29, "absorption_of_a_small_sphere_in_water_um2_per_um3": {"400 to 700 nm": 27, "700 to 1350 nm": 5.3}, "mean_interband_ε2_from_800_to_2500_nm": 20}, "ground_state": {"method": "r²SCAN", "program": "dft", "energy_above_hull_meV_per_atom": 60, "magnetic_order": "none"}, "notes_on_the_results": {"notes": ["The free electrons' plasma energy is 4.78 eV (5.8 across c and 1.0 along c). The plasmon is given for light polarised across c, where the crystal conducts best. That polarisation's ε₁ first rises through zero at 6.58 eV, but with an ε₂ of 3.2 that is too damped to count as a plasmon. With such a loss a zero counts only if its width is under a fifth of its energy, and this one's width is 4.09 eV. The lowest zero that is sharp, or has little loss, is the plasmon at 10.64 eV.", "Up to 8 eV, the mean ε₂ of the transitions between bands has a local peak of 4.7 at 7.6 eV. For light polarised across c, the ε₂ of the transitions between bands is already over 1 at 0.3 eV, the lowest energy that is looked at, so no onset is given. A clear window, in which it stays under 1 just above the plasmon, is looked for only where the plasmon lies under 5 eV.", "At 633 nm, by axis, ε is −8.6 + 7.8i across c and 5.6 + 6.6i along c. Depending on the polarisation, it reflects 67% across c and 29% along c, a contrast of 39 points by the unrounded values.", "The absorption of a small sphere of it in water has no strong, clear peak between 0.5 and 5 eV, but rises to 83 μm² per μm³ by 5 eV. The sphere's plasmon needs ε₁ near −3.5 and a small ε₂.", "From 0.31 eV to 0.60 eV the crystal is hyperbolic: ε₁ is negative for one polarisation and positive for another, and in both larger in size than ε₂. The loss matters least at 0.52 eV, where ε is −161 + 113i across c and 20 + 14i along c. Its lower end is set by the positive ε₁, and just beyond it ε is 13 + 13i along c. Its upper end is set by the positive ε₁, and just beyond it ε is 19 + 19i along c. The next widest such range is from 1.00 to 1.29 eV."]}, "run_times": {"this_property": ["r²SCAN single point with independent-particle optics (8 atoms, 400 k-points, 149 bands, k·p interpolation between the k-points): 1.8 min on 4 vCPUs (AMD EPYC)."]}}